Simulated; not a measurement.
{"formula": "Ni9Ge2Si", "space_group": "P4/mmm", "property": "orbital make-up of the electronic states", "method": {"name": "r²SCAN, with Löwdin's projections of the states", "program": "our DFT code", "known_error": "In our tests on 61 crystals, our DFT code and VASP agreed within 0.05 eV on a centre and 1 point on a share nine times in ten, but another choice of orbitals often changes a share by 10 to 60% of itself, and typically moves a centre by 0.1 eV, or by 0.3 for an early metal's d and 0.7 for a metal's p."}, "notes": ["Our DFT code projects the states on free atoms' orbitals, made orthogonal by Löwdin's method, and our own script averages over energy, so counts and shares are approximate.", "A shell's centre is the mean energy of the middle 80% of its filled states, over all its element's atoms, and its marks are the means around their 10% and 90% points. Its count includes its share of the bonds, so a formally empty shell has one too.", "Energies are from the Fermi level, and states are counted down to −12 eV, or −17 for Ge 4s, Ge 4p and Si 3p. A shell may have gaps between its marks, so its centre is a mean and needn't be a level. Weight in a distant band can pull a mark far out, and the centre too.", "Densities of states are of both spins, and are converged to about 5%, except beside narrow peaks and in dips. Those at the Fermi level are averaged over about 0.1 eV, so beside a steep edge they take in its tail.", "The rest of the states lies in shells that aren't named, such as most elements' outer s, or in no orbital, as between the atoms. Most metals' empty p shells aren't projected on, so their neighbours' counts and shares take in part of that weight."], "caution": "The crystal's structure or ground state is in some doubt; see the notes after the results.", "values": {"filled_shells": {"Ni 3d": {"electrons_per_atom": 8.9, "centre_eV": -2.07, "lower_mark_eV": -4.1, "upper_mark_eV": -0.7}, "Ge 4s": {"electrons_per_atom": 1.5, "centre_eV": -9.84, "lower_mark_eV": -11.9, "upper_mark_eV": -3.3}, "Ge 4p": {"electrons_per_atom": 3.0, "centre_eV": -5.01, "lower_mark_eV": -7.5, "upper_mark_eV": -2.4}, "Si 3p": {"electrons_per_atom": 3.0, "centre_eV": -5.12, "lower_mark_eV": -7.5, "upper_mark_eV": -2.4}}, "states_at_the_fermi_level_per_eV_per_atom": 0.49, "mean_states_per_eV_per_atom_in_ranges_from_the_fermi_level": {"−1.5 to 0 eV": 1.95, "−0.3 to 0 eV": 0.88, "0 to 0.3 eV": 0.27, "0 to 1.5 eV": 0.44}, "shares_at_the_fermi_level_percent": {"Ni 3d": 96, "Ge 4p": 2, "Si 3p": 1, "the rest": 1}, "states_at_the_fermi_level_per_eV_per_atom_of_its_element": {"Ni 3d": 0.62, "Ge 4s": 0.0, "Ge 4p": 0.059, "Si 3p": 0.053}}, "structure": {"cell": {"a": 3.51, "c": 10.531}, "sites": [["Ni", "1a", 0, 0, 0], ["Ni", "2e", 0, 0.5, 0.5], ["Ni", "2g", 0, 0, 0.331], ["Ni", "4i", 0, 0.5, 0.161], ["Ge", "2h", 0.5, 0.5, 0.3312], ["Si", "1c", 0.5, 0.5, 0]], "relaxed_in": "r²SCAN", "starting_structure": "a calculated one from the Alexandria database"}, "ground_state": {"method": "r²SCAN", "program": "our DFT code", "energy_above_hull_meV_per_atom": 0, "magnetic_order": "ferromagnetic", "kind_of_order_is_decided_in_this_method": false}, "notes_on_the_results": {"notes": ["Within 1.5 eV of the Fermi level the density of states, per eV and atom and averaged over about 0.1 eV, is highest (3.42) at −1.20 eV. It stays above half of that from −1.63 to −0.68 eV, which reaches beyond those 1.5 eV. Within 1.5 eV of the Fermi level it is lowest (0.23) at +0.20 eV.", "The remaining notes are on the crystal's structure and ground state.", "The magnetic order is undecided, since no order with opposed spins was tried. DFT often gives a metal weak moments that the real one lacks, so this one's may not be real."]}, "run_times": {"this_property": ["Our DFT code, r²SCAN single point with density of states (12 atoms, 400 k-points, 2,527-point k-mesh for the density of states, spin-polarised): 1.9 min on 16 vCPUs (AMD EPYC)."]}}